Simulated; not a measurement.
{"conductor": "ScAl (CsCl type)", "fault": "antiphase boundary on (1 1 0), with the vector 1/2[1 -1 1]", "series": ["Planar faults in ScAl (CsCl type)", "The antiphase boundary on (1 1 0), with the vector 1/2[1 -1 1], in CsCl type conductors"], "method_of_the_energies": "Plane-wave PAW DFT in our DFT code, at 0 K, without vibrations or spin–orbit coupling. The periodic cell has 36 atoms, and two faults about 22 Å apart, which an inversion makes alike. r²SCAN relaxed its atoms (to 0.015 eV/Å, on a coarser mesh, and without the program's test for saddles) and its third vector. The energies are single points on a mesh of 748 k-points in the whole zone, in 2 layers along the normal, with a Gaussian smearing of 0.15 eV extrapolated to none, and with the search for lower electronic states on. Those in PBEsol and RPBE are on r²SCAN's structures, scaled evenly to each method's own bulk volume. The plane waves fade out smoothly around 450 eV in r²SCAN, 450 eV in PBEsol and 450 eV in RPBE. The fault's energy is the excess over the perfect crystal, on the same k-points in the plane, so that much of their error cancels.", "method_of_the_resistance": "Landauer transmission at zero bias between two semi-infinite perfect crystals, from plane-wave PAW DFT in our DFT code, in r²SCAN, PBEsol and LAK (the meta-GGA of Lebeda, Aschebrock and Kümmel), all on one structure. The junction's potential comes from a slab of 44 atoms, with about 15 Å or more of each crystal, k-points that span 38 Å or more, a Gaussian smearing of 0.1 eV and no search for lower electronic states. The program then solved that slab again with Fermi–Dirac occupations at 300 K, on k-points that it chose for an error of 2% in the resistance (352 inequivalent ones in r²SCAN, where the table of runs counts the first run's). Each crystal's potential comes from a bulk run of its own. The plane waves fade out smoothly around 330 eV in r²SCAN, 300 eV in PBEsol and 570 eV in LAK. The conductance per area, G, is averaged over the electrons' energies at 300 K, with the atoms at rest, and is summed over 1,285 inequivalent k-points in r²SCAN, which the program refined. With G₁ and G₂ the perfect crystals' ballistic conductances, the specific resistance is 1/G − (1/G₁ + 1/G₂)/2, a formula that takes the arriving electrons' directions to be randomised. 1 fΩ m² is 10⁻¹⁵ Ω m². The junction is one fault of the periodic cell, cut midway to the next on each side, and not relaxed again.", "structure_found_by": "The crystal above a plane was moved by the vector. r²SCAN relaxed that from a shaken start, in its smallest repeat. So it's the sharp fault, with no search for a wider or rebuilt one.", "tests": "For four faults in Cu, Ru and NiAl, a cell about 1.5 times as long, on finer meshes, changed the energy by under 1% and the resistance by under 3%. On 15 ordered grain boundaries in 11 conductors, 25 Å of each crystal in the slab changed the resistance by at most 0.5%. As a second code, SIESTA with TBtrans repeated 21 of our smaller general boundaries and faults in PBEsol, on the same structures and by the same formula. Of those, 9 had guests, and all were drawn at random. Our DFT code's whole resistance differed from SIESTA's by a median 0.9%, and by at most 19%.", "lab_check": "We found no usable measurement of the resistance of a boundary or fault in such a compound. On elemental metals' clean boundaries this method missed its lab check, as in earlier studies, since real polycrystals resisted up to several times as much. These energies haven't been compared with measurements.", "geometry": {"r²SCAN_lattice_constants_A": [3.37, 3.37, 3.37], "further_slide_as_it_relaxed_A": 0.1}, "energy_J_m2": {"r²SCAN": 0.381, "PBEsol": 0.408, "RPBE": 0.316}, "resistance": {"r²SCAN": {"specific_resistance_fOhm_m2": 3.88, "conductance_per_fOhm_m2": 0.1544, "perfect_crystal's_ballistic_conductance_per_fOhm_m2": 0.385, "percent_of_channels_reflected": 59.9, "program's_estimate_of_the_k_sum's_error_in_the_conductance_percent": 1.2}, "PBEsol": {"specific_resistance_fOhm_m2": 4.09, "conductance_per_fOhm_m2": 0.1495, "perfect_crystal's_ballistic_conductance_per_fOhm_m2": 0.384, "percent_of_channels_reflected": 61.1, "program's_estimate_of_the_k_sum's_error_in_the_conductance_percent": 1.3}, "LAK": {"specific_resistance_fOhm_m2": 3.91, "conductance_per_fOhm_m2": 0.1524, "perfect_crystal's_ballistic_conductance_per_fOhm_m2": 0.377, "percent_of_channels_reflected": 59.6, "program's_estimate_of_the_k_sum's_error_in_the_conductance_percent": 1.2}}, "its_range_across_methods_as_percent_of_their_mean": 5.2, "resistivity_that_one_such_fault_across_a_line_every_10_nm_would_add_uOhm_cm": {"r²SCAN": 38.8, "PBEsol": 40.9, "LAK": 39.1}, "copper_by_the_same_methods": {"of": "the mean of six asymmetric high-angle grain boundaries", "specific_resistance_fOhm_m2": {"r²SCAN": 0.185, "PBEsol": 0.184, "LAK": 0.19}, "this_one's_over_that": {"r²SCAN": 21, "PBEsol": 22, "LAK": 21}}, "the_fault": {"about": "In r²SCAN, against the perfect crystal with as many atoms. An atom is disturbed if its dozen or so nearest neighbours lie, as a root mean square, over 0.29 Å from their places on either side, where one of the wrong element counts as missing.", "repeat's_area_A2": 16.1, "excess_volume_A3_per_A2": 0.24, "disturbed_atoms_per_nm2": 24.9, "thickness_of_their_layer_A": 2.7, "change_in_pairs_within_3.14_A_per_nm2": {"Al–Al": 12.5, "Al–Sc": -24.9, "Sc–Sc": 0.0}, "shortest_distances_A": {"Al–Al": {"here": 2.7, "in_the_bulk": 3.37}, "Al–Sc": {"here": 2.89, "in_the_bulk": 2.92}, "Sc–Sc": {"here": 3.14, "in_the_bulk": 3.37}}, "roomiest_hole's_distance_to_its_atoms_A": {"here": 1.94, "in_the_bulk": 1.88}}, "structure": {"repeat_in_the_plane_A": [[3.3703, 0.0, 0.0], [0.0, 4.7664, 0.0]], "lower_crystal": {"fills_the_heights_below_A": -1.192, "vectors_A": [[-3.3703, 0.0, 0.0], [0.0, -4.7664, 0.0], [0.0, 2.3832, 2.3832]], "atoms_A": [["Sc", 0.0, 0.0, 0.0], ["Al", 1.685, 0.0, -2.383]]}, "atoms_between_A": [["Sc", 0.0, 0.0, 0.0], ["Al", 1.685, 2.383, 0.0], ["Al", 1.685, 0.002, 2.354], ["Sc", 0.0, 2.385, 2.408], ["Sc", 0.0, 4.76, 4.716], ["Al", 1.685, 2.373, 4.846], ["Al", 1.685, 0.037, 7.075], ["Sc", 0.0, 2.416, 7.257], ["Sc", 0.0, 0.033, 9.516], ["Al", 1.685, 2.416, 9.79], ["Al", 0.0, 2.42, 11.895], ["Sc", 1.685, 0.036, 12.169], ["Sc", 1.685, 2.419, 14.428], ["Al", 0.0, 0.034, 14.61], ["Al", 0.0, 2.443, 16.839], ["Sc", 1.685, 0.058, 16.97], ["Sc", 1.685, 2.438, 19.277], ["Al", 0.0, 0.054, 19.332], ["Sc", 1.685, 0.055, 21.685], ["Al", 0.0, 2.439, 21.685]], "upper_crystal": {"fills_the_heights_above_A": 22.877, "vectors_A": [[-3.3703, 0.0, 0.0], [0.0, -4.7664, 0.0], [0.0, 2.3832, 2.3832]], "atoms_A": [["Sc", 1.685, 0.055, 21.685], ["Al", 3.371, 0.055, 19.302]]}}, "run_times": ["r²SCAN relaxation of the bulk, in our DFT code (2 atoms): 14 s on one H100.", "r²SCAN relaxation of the faulted cell, in our DFT code (36 atoms): 131 s on 16 vCPUs (Intel Xeon).", "r²SCAN single points of the grains' perfect crystals, in our DFT code, 2 runs (2 atoms): 9 to 84 s each on 16 vCPUs (Intel Xeon).", "r²SCAN single point of the bicrystal, in our DFT code (36 atoms): 289 s on 32 vCPUs (AMD EPYC 9755).", "PBEsol relaxation of the bulk, in our DFT code (2 atoms): 8 s on 16 vCPUs (AMD EPYC 9755).", "PBEsol single point of the bicrystal, in our DFT code (36 atoms): 695 s on 32 vCPUs (Intel Xeon).", "PBEsol single points of the grains' perfect crystals, in our DFT code (2 atoms): 60 s on 16 vCPUs (Intel Xeon).", "RPBE relaxation of the bulk, in our DFT code (2 atoms): 6 s on 16 vCPUs (AMD EPYC).", "RPBE single point of the bicrystal, in our DFT code (36 atoms): 189 s on 32 vCPUs (AMD EPYC).", "RPBE single points of the grains' perfect crystals, in our DFT code (2 atoms): 33 s on 16 vCPUs (Intel Xeon).", "r²SCAN transmission in our DFT code (44 atoms): 348 s on 32 vCPUs (AMD EPYC).", "PBEsol transmission in our DFT code (44 atoms): 360 s on 32 vCPUs (Intel Xeon).", "LAK transmission in our DFT code (44 atoms): 495 s on 32 vCPUs (AMD EPYC)."]}